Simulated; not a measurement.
{"formula": "Sr2Ag3Ga5", "space_group": "P-4m2", "property": "relaxed structure and formation energy", "method": {"name": "r²SCAN", "program": "dft", "known_error": "On alloys and other crystals with few anions or none in our tests, it missed measured formation enthalpies by 0.05 eV per atom and volumes by 1.5% on average. Its competing phases and elements may have used any of our builds. Put on one zero, their energies agreed within 0.13 meV per atom in nine of ten, but about one magnetic run in fifty ended in another state."}, "notes": ["A learned potential took the relaxation's first steps, and DFT finished it. No distortion of lower symmetry was looked for, except any that an order of spins or orbitals brings, so the crystal may be unstable against one.", "The hull is built from a list of measured and predicted phases of these elements, in the same method. Most of those were relaxed by a learned potential and then loosely by DFT, which in a few left the potential's cell as it was.", "In our tests the cohesive energies of 22 transition metals missed by 0.4 eV per atom on average, and a compound carries its elements' errors in proportion.", "The states at the Fermi level are averaged over about 0.1 eV.", "A label such as Ag1 counts that element's sites, in the structure's order.", "The formation energy is relative to fcc Sr (ferromagnetic in r²SCAN, unlike the real metal; the moments lower that metal by about 8 meV per Sr atom), fcc Ag and α-Ga."], "structure": {"cell": {"a": 4.422, "c": 11.167}, "sites": [["Sr", "2g", 0, 0.5, 0.2573], ["Ag", "1a", 0, 0, 0], ["Ag", "2g", 0, 0.5, 0.8587], ["Ga", "1b", 0.5, 0.5, 0], ["Ga", "1c", 0.5, 0.5, 0.5], ["Ga", "1d", 0, 0, 0.5], ["Ga", "2g", 0, 0.5, 0.6282]], "relaxed_in": "r²SCAN", "before_relaxation": {"source": "a calculated one from the Alexandria database", "space_group": "P-4m2", "cell": {"a": 4.428, "c": 11.485}, "sites": [["Sr", "2g", 0, 0.5, 0.2558], ["Ag", "1a", 0, 0, 0], ["Ag", "2g", 0, 0.5, 0.8556], ["Ga", "1b", 0.5, 0.5, 0], ["Ga", "1c", 0.5, 0.5, 0.5], ["Ga", "1d", 0, 0, 0.5], ["Ga", "2g", 0, 0.5, 0.6294]]}}, "values": {"formation_energy_eV_per_atom": -0.345, "energy_above_hull_meV_per_atom": 50, "cohesive_energy_eV_per_atom": 2.98, "band_gap_eV": 0.0, "states_at_fermi_level_per_eV_per_atom": 0.34, "unenhanced_sommerfeld_coefficient_mJ_per_K2_per_mol_of_atoms": 0.81, "density_g_per_cm3": 6.44, "volume_Å3_per_atom": 21.84, "magnetic_order": "none", "dimensions_of_bonding": 3, "is_polar": false, "nearest_neighbours_Å": {"Ag–Ga": 2.57, "Ga–Ga": 2.63, "Ag–Ag": 2.72, "Sr–Ga": 3.38}, "neighbours": {"Sr": "10 Ga (4 at 3.38, 4 at 3.50 and 2 at 3.63 Å) and 6 Ag (4 at 3.38 and 2 at 3.63 Å)", "Ag1": "4 Ag at 2.72 Å, 4 Ga at 3.13 Å and 4 Sr at 3.63 Å [distorted cuboctahedron]", "Ag2": "3 Ga (1 at 2.57 and 2 at 2.72 Å), 2 Ag at 2.72 Å and 4 Sr at 3.38 Å", "Ga1": "8 Ag (4 at 2.72 and 4 at 3.13 Å) and 4 Sr at 3.63 Å [distorted cuboctahedron]", "Ga2 and Ga3": "8 Ga (4 at 2.63 and 4 at 3.13 Å) and 4 Sr at 3.50 Å [distorted cuboctahedron]", "Ga4": "1 Ag at 2.57 Å, 4 Ga at 2.63 Å and 4 Sr at 3.38 Å"}, "lowest_mixture_of_other_formulas": [{"formula": "SrAgGa3", "space_group": "I-4m2", "share_of_atoms": 0.5, "formation_energy_eV_per_atom": -0.428, "structure_is_by_analogy": true}, {"formula": "SrGa2", "space_group": "P6/mmm", "share_of_atoms": 0.3, "formation_energy_eV_per_atom": -0.602, "structure_is_from": "the Materials Project"}, {"formula": "Ag", "share_of_atoms": 0.2}], "energy_above_that_mixture_meV_per_atom": 50}, "notes_on_the_results": {"notes": ["Another structure of this formula, one from Alexandria in space group Ibam, lies 24 meV per atom below the crystal. That structure has a formation energy of −0.368 eV per atom and 21.6 Å³ per atom, and is listed with 20 atoms in its primitive cell. On its own mesh of k-points, that structure's gap is zero in r²SCAN.", "No lower state came from starting with parallel or opposed spins."]}, "run_times": {"relaxation_and_ground_state": ["The learned potential PET-MAD, first guess at the structure, which DFT may not use (10 atoms): 10 s on 4 vCPUs (Intel Xeon).", "r²SCAN single point, 9 runs (10 atoms): from 6 s (144 k-points, light settings) to 13 s (384 k-points) on 4 vCPUs (AMD EPYC), summing to 92 s.", "r²SCAN single point, 2 runs (20 atoms, 72 k-points, spin-polarised, light settings): 12 to 35 s each on 16 vCPUs.", "r²SCAN relaxation (10 atoms, 196 k-points, 6 steps): 7 s on 16 vCPUs (AMD EPYC).", "r²SCAN single point with band energies (10 atoms, 196 k-points, bands at 121 k-points): 9 s on 16 vCPUs (AMD EPYC).", "Together these used 24 vCPU-minutes."]}}